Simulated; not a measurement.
{"formula": "Sc5ZnGa4", "space_group": "P4/mmm", "property": "orbital make-up of the electronic states", "method": {"name": "r²SCAN, with Löwdin's projections of the states", "program": "our DFT code", "known_error": "In our tests on 61 crystals, our DFT code and VASP agreed within 0.05 eV on a centre and 1 point on a share nine times in ten, but another choice of orbitals often changes a share by 10 to 60% of itself, and typically moves a centre by 0.1 eV, or by 0.3 for an early metal's d and 0.7 for a metal's p."}, "notes": ["Our DFT code projects the states on free atoms' orbitals, made orthogonal by Löwdin's method, and our own script averages over energy, so counts and shares are approximate.", "A shell's centre is the mean energy of the middle 80% of its filled states, over all its element's atoms, and its marks are the means around their 10% and 90% points. Its count includes its share of the bonds, so a formally empty shell has one too.", "In our tests against measurement (in arXiv:1505.05245 and arXiv:2007.11150), r²SCAN put the d states of Zn and Cd 1.6 to 3.2 eV too high.", "Energies are from the Fermi level, and states are counted down to −17 eV. A shell may have gaps between its marks, so its centre is a mean and needn't be a level. Weight in a distant band can pull a mark far out, and the centre too.", "Densities of states are of both spins, and are converged to about 5%, except beside narrow peaks and in dips. Those at the Fermi level are averaged over about 0.1 eV, so beside a steep edge they take in its tail.", "The rest of the states lies in shells that aren't named, such as most elements' outer s, or in no orbital, as between the atoms. Most metals' empty p shells aren't projected on, so their neighbours' counts and shares take in part of that weight.", "The d shell of Sc is wide enough to take in part of the neighbours' states, so its weight in the filled states and at the Fermi level can be too high."], "values": {"filled_shells": {"Sc 3d": {"electrons_per_atom": 2.0, "centre_eV": -1.88, "lower_mark_eV": -5.7, "upper_mark_eV": -0.3}, "Zn 3d": {"electrons_per_atom": 9.9, "centre_eV": -7.35, "lower_mark_eV": -7.5, "upper_mark_eV": -7.2}, "Ga 4s": {"electrons_per_atom": 1.2, "centre_eV": -6.74, "lower_mark_eV": -8.5, "upper_mark_eV": -3.6}, "Ga 4p": {"electrons_per_atom": 2.4, "centre_eV": -2.67, "lower_mark_eV": -6.3, "upper_mark_eV": -0.9}}, "states_at_the_fermi_level_per_eV_per_atom": 0.47, "mean_states_per_eV_per_atom_in_ranges_from_the_fermi_level": {"−1.5 to 0 eV": 0.5, "−0.3 to 0 eV": 0.5, "0 to 0.3 eV": 0.45, "0 to 1.5 eV": 0.99}, "shares_at_the_fermi_level_percent": {"Sc 3d": 78, "Ga 4p": 12, "Ga 4s": 2, "the rest": 7}, "states_at_the_fermi_level_per_eV_per_atom_of_its_element": {"Sc 3d": 0.74, "Zn 3d": 0.018, "Ga 4s": 0.025, "Ga 4p": 0.14}}, "structure": {"cell": {"a": 3.337, "c": 16.663}, "sites": [["Sc", "1a", 0, 0, 0], ["Sc", "2g", 0, 0, 0.2007], ["Sc", "2g", 0, 0, 0.4015], ["Zn", "1d", 0.5, 0.5, 0.5], ["Ga", "2h", 0.5, 0.5, 0.1005], ["Ga", "2h", 0.5, 0.5, 0.303]], "relaxed_in": "r²SCAN", "starting_structure": "a calculated one from the Alexandria database"}, "ground_state": {"method": "r²SCAN", "program": "our DFT code", "energy_above_hull_meV_per_atom": 45, "magnetic_order": "none"}, "notes_on_the_results": {"notes": ["Within 1.5 eV of the Fermi level the density of states, per eV and atom and averaged over about 0.1 eV, is highest (1.54) at +0.95 eV. Within 1.5 eV of the Fermi level it is lowest (0.43) at +0.10 eV."]}, "run_times": {"this_property": ["Our DFT code, r²SCAN single point with density of states (10 atoms, 363 k-points, 1,600-point k-mesh for the density of states): 21 s on 16 vCPUs (AMD EPYC)."]}}